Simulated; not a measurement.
{"material": "amorphous Hf₇₈Y₂₂ oxynitride with 33% N", "nominal_atomic_percent": {"Hf": 29.74, "N": 20.42, "O": 41.45, "Y": 8.39}, "how_its_cells_were_made": "The learned potential PET-MAD-S 1.6 cooled 6 melts of about 100 atoms (starting temperature 4500 K) at 99 to 300 K/ps, with its pressure corrected to DFT's, to 45% of their starting temperature, and then to 300 K in a few ps. VASP, in r²SCAN+rVV10 without spin, then relaxed each glass's atoms and volume at 0 K. Springs kept the hot anions from pairing. So fast a quench leaves more disorder than a real glass has, and the composition may really crystallise or unmix.", "cell": "Number 2 of 6. One cell's values scatter about the glass's.", "atoms_in_the_cell": {"Hf": 30, "N": 21, "O": 42, "Y": 9}, "structure": {"method": "A learned potential's quench, last relaxed in r²SCAN+rVV10 by our DFT code.", "cubic_cell_side_angstrom": 11.029, "positions_angstrom": {"Hf": [[2.62, 10.32, 7.17], [1.32, 7.62, 6.09], [6.81, 2.67, 5.16], [9.41, 0.15, 4.73], [7.48, 9.13, 9.14], [4.33, 7.62, 8.19], [7.07, 4.41, 7.81], [4.45, 4.95, 10.43], [4.39, 7.94, 4.72], [3.88, 2.16, 6.54], [1.16, 1.97, 4.63], [9.94, 6.7, 9.03], [4.32, 5.0, 5.67], [4.35, 9.38, 0.15], [1.68, 7.59, 10.63], [9.69, 5.27, 6.28], [9.99, 7.41, 3.13], [10.04, 9.49, 0.61], [1.4, 9.48, 2.66], [8.03, 4.12, 10.94], [1.41, 4.88, 7.9], [7.07, 7.34, 0.72], [7.65, 7.6, 6.21], [0.49, 1.47, 1.62], [8.35, 1.1, 9.88], [9.59, 2.28, 7.1], [8.42, 1.72, 2.07], [1.47, 5.21, 3.98], [4.05, 6.69, 1.87], [9.97, 3.91, 3.17]], "N": [[8.6, 8.45, 1.77], [5.42, 3.63, 6.81], [7.32, 2.13, 0.38], [8.08, 1.13, 5.98], [10.83, 5.62, 2.49], [3.43, 6.07, 3.73], [3.34, 8.33, 6.57], [10.24, 1.69, 3.34], [8.26, 6.14, 7.6], [5.31, 1.28, 5.35], [2.83, 3.34, 4.99], [1.26, 3.4, 2.66], [10.81, 1.09, 5.93], [10.72, 3.97, 7.56], [5.81, 7.49, 2.64], [8.73, 6.54, 4.6], [5.73, 6.61, 5.7], [0.93, 5.96, 9.62], [11.01, 6.68, 7.19], [3.17, 8.54, 9.52], [8.22, 3.79, 6.23]], "O": [[0.84, 10.54, 0.96], [6.12, 8.59, 7.71], [2.92, 9.16, 3.91], [2.56, 0.67, 5.65], [10.97, 4.14, 4.92], [5.45, 4.11, 4.19], [10.6, 9.57, 3.5], [4.03, 3.02, 10.67], [5.11, 10.35, 1.88], [4.67, 1.83, 2.52], [8.84, 8.77, 7.66], [2.29, 5.69, 6.14], [4.07, 0.56, 7.82], [8.06, 9.4, 5.16], [10.92, 8.46, 9.89], [5.1, 7.02, 10.97], [9.65, 3.32, 1.18], [7.66, 5.52, 1.35], [9.6, 0.59, 0.83], [0.76, 7.24, 4.25], [1.51, 10.94, 8.65], [1.06, 2.45, 11.0], [1.8, 0.57, 3.07], [7.73, 0.41, 3.31], [7.01, 0.12, 8.78], [9.96, 1.16, 8.73], [6.41, 4.8, 9.86], [6.35, 9.23, 10.83], [2.58, 3.15, 8.0], [2.93, 8.42, 1.3], [0.38, 8.07, 1.41], [2.67, 5.82, 0.48], [9.58, 5.12, 10.27], [9.03, 10.14, 10.0], [5.43, 9.61, 4.78], [3.95, 5.7, 8.54], [8.23, 7.48, 10.1], [4.93, 4.89, 1.47], [3.78, 0.13, 10.65], [8.11, 3.0, 8.94], [0.83, 9.48, 6.53], [7.92, 3.37, 3.36]], "Y": [[3.7, 3.59, 2.77], [6.92, 9.46, 3.08], [10.58, 10.15, 8.18], [6.41, 10.8, 6.51], [6.85, 5.57, 3.48], [0.51, 4.58, 0.45], [4.08, 0.18, 3.79], [2.51, 1.62, 9.59], [5.23, 1.38, 0.6]]}}, "density": {"method": "The volume that VASP's r²SCAN+rVV10 gave after the learned potential's quench.", "known_error": "It was 4% from the measured density (root mean square) in 45 oxide glasses and dense films.", "g_per_cm3": 8.81}, "thermal_conductivity": {"method": "Calculated by the harmonic theory of Allen and Feldman, in r²SCAN+rVV10 without spin, by our plane-wave PAW DFT code. That relaxed the cell's atoms again at its volume, to 0.003 eV/Å, and found its force constants by perturbation theory, at 500 eV and Γ. They were interpolated to 4×4×4 wavevectors, with the long-ranged forces of the Born charges. A mode's diffusivity sums its couplings to the others by the heat flux, and we gave that sum's delta function a Gaussian's standard deviation of 1.1 meV, which is four spacings of the lower half of the modes. The modes have Bose–Einstein statistics, and the structure is frozen at every temperature. Anharmonicity, the long free paths of sound waves, any electrons' heat and a film's interfaces are left out.", "known_error": "It usually reads low, and it failed its check on films. For about 55 bulk oxide glasses at room temperature, it gave a median 0.8 of the measured value, and 0.65 to 1.1 for eight in ten. About a quarter of those were measured as diffusivities, which we multiplied by our own heat capacities. For 19 oxide and nitride films the median was 0.8 too, but that range was 0.5 to 1.6, and it predicted the changes between one laboratory's films no better than assuming none. In–Zn and In–Ga–Zn oxides read 0.45 to 0.75, and no oxide of Hf or Zr could be checked. Other temperatures are nearly unchecked, and the cold values can be much lower still, as Si₃N₄'s was at 100 K.", "at_300_k_w_per_m_k": 0.801, "along_x_y_and_z_at_300_k_w_per_m_k": [0.779, 0.876, 0.747], "by_temperature_w_per_m_k": {"100 K": 0.413, "150 K": 0.556, "200 K": 0.665, "250 K": 0.744, "300 K": 0.801, "400 K": 0.871, "500 K": 0.91, "600 K": 0.934}}, "dielectric_response": {"method": "Perturbation theory in r²SCAN+rVV10 by our DFT code, on a shifted 2×2×2 mesh, with the ions' part from the harmonic modes at Γ. One soft mode can dominate that part in a cell.", "known_error": "These weren't themselves checked against measurements. In 356 oxide cells both constants were a median 2% above those of a method in VASP, whose static constant erred by about 25% against measured oxides. That one was 1.6 to 1.8 times too high for five of nine films with much La or Zr, and only 0.4 to 0.6 of the four highest measured constants, those of Nb₂O₅, SrTa₂O₆, LaLuO₃ and a bismuth borate.", "electronic_dielectric_constant": 5.3, "static_dielectric_constant": 23.8, "mean_born_charges_e": {"Hf": 4.77, "N": -3.22, "O": -2.63, "Y": 3.91}}, "notes_on_the_results": {"remarks": ["1 of the 6 melts showed Bragg peaks at first, and ended amorphous only when cooled again, faster."]}, "run_times": ["r²SCAN+rVV10 relaxation, perturbation theory with a field and Allen–Feldman sums in our DFT code (102 atoms): 1,220 s on 16 vCPUs (AMD EPYC)."]}